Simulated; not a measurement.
{"formula": "Ba3AlO5", "space_group": "I4/mcm", "property": "orbital make-up of the electronic states", "method": {"name": "r²SCAN, with Löwdin's projections of the states", "program": "our DFT code", "known_error": "In our tests on 61 crystals, our DFT code and VASP agreed within 0.05 eV on a centre and 1 point on a share nine times in ten, but another choice of orbitals often changes a share by 10 to 60% of itself, and typically moves a centre by 0.1 eV, or by 0.3 for an early metal's d and 0.7 for a metal's p."}, "notes": ["Our DFT code projects the states on free atoms' orbitals, made orthogonal by Löwdin's method, and our own script averages over energy, so counts and shares are approximate.", "A shell's centre is the mean energy of the middle 80% of its filled states, over all its element's atoms, and its marks are the means around their 10% and 90% points. Its count includes its share of the bonds, so a formally empty shell has one too.", "What a shell has below the lowest energy that is counted, as in the 2s bands of N, O and F, is left out, so its count can be short.", "Energies are from the Fermi level, and states are counted down to −12 eV, or −17 for Ba 5p. A shell may have gaps between its marks, so its centre is a mean and needn't be a level. Weight in a distant band can pull a mark far out, and the centre too.", "Densities of states are of both spins, and are converged to about 5%, except beside narrow peaks and in dips. Those at the Fermi level are averaged over about 0.1 eV, so beside a steep edge they take in its tail.", "The rest of the states lies in shells that aren't named, such as most elements' outer s, or in no orbital, as between the atoms. Most metals' empty p shells aren't projected on, so their neighbours' counts and shares take in part of that weight.", "The empty d shell of Ba is projected on for the shares, and not for the counts.", "The d shell of Ba is wide enough to take in part of the neighbours' states, so its weight at the Fermi level can be too high.", "These states are calculated without spin–orbit coupling, which would split Ba 5p.", "The remaining notes are on the crystal's structure and ground state.", "Without a U, r²SCAN can turn an insulating oxide or halide with moments into a metal.", "r²SCAN can give a metal moments that are too large, or that the real one lacks, and can choose the wrong order."], "values": {"filled_shells": {"Ba 5p": {"electrons_per_atom": 5.9, "centre_eV": -10.61, "lower_mark_eV": -11.1, "upper_mark_eV": -9.6}, "Al 3p": {"electrons_per_atom": 0.7, "centre_eV": -2.38, "lower_mark_eV": -6.8, "upper_mark_eV": -1.5}, "O 2p": {"electrons_per_atom": 5.3, "centre_eV": -1.4, "lower_mark_eV": -2.9, "upper_mark_eV": -0.5}}, "states_at_the_fermi_level_per_eV_per_atom": 0.51, "mean_states_per_eV_per_atom_in_ranges_from_the_fermi_level": {"−1.5 to 0 eV": 1.26, "−0.3 to 0 eV": 0.39, "0 to 0.3 eV": 0.36, "0 to 1.5 eV": 0.074}, "shares_at_the_fermi_level_percent": {"O 2p": 92, "Ba 5d": 4, "the rest": 4}, "states_at_the_fermi_level_per_eV_per_atom_of_its_element": {"Ba 5d": 0.062, "Al 3p": 0.004, "O 2p": 0.84}}, "structure": {"cell": {"a": 7.229, "c": 11.661}, "sites": [["Ba", "4a", 0, 0, 0.25], ["Ba", "8h", 0.177, 0.677, 0], ["Al", "4b", 0, 0.5, 0.25], ["O", "4c", 0, 0, 0], ["O", "16l", 0.1345, 0.6345, 0.3449]], "relaxed_in": "r²SCAN", "starting_structure": "a calculated one from the Alexandria database"}, "ground_state": {"method": "r²SCAN", "program": "our DFT code", "energy_above_hull_meV_per_atom": 55, "magnetic_order": "ferromagnetic"}, "notes_on_the_results": {"notes": ["Within 1.5 eV of the Fermi level the density of states, per eV and atom and averaged over about 0.1 eV, is highest (1.92) at −0.75 eV. It stays above half of that from −1.63 to −0.43 eV. Within 1.5 eV of the Fermi level it is lowest (0.000) at the upper end of that range."]}, "run_times": {"this_property": ["Our DFT code, r²SCAN single point with density of states, 2 runs (18 atoms, 6×6×6 k-mesh, 11×11×11 k-mesh for the density of states, spin-polarised): 50 to 72 s each on 16 vCPUs.", "Of these, the runs added for the analysis of the shells used 19 vCPU-minutes.", "Of these, the runs added for the analysis of the Fermi level used 13 vCPU-minutes."]}}